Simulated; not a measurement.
{"formula": "Rb2K3NaF6", "space_group": "C2/m", "property": "electric field gradients and quadrupole couplings", "method": {"name": "r²SCAN", "program": "dft", "known_error": "In our tests on 74 crystals, 83 quadrupole couplings of various elements lay typically 10% from the measured ones, and within 25% four times in five, though small ones can be far off."}, "notes": ["The gradients are for atoms at rest. Vzz is the tensor's principal value of largest size. A coupling is the size of eQVzz/h, for the isotope's tabulated quadrupole moment Q (Stone, IAEA, INDC(NDS)-0833, 2021). A site's number counts its element's sites in the structure's order.", "The remaining notes are on the crystal's structure and ground state.", "The gap of a halide in r²SCAN is typically 25 to 35% too narrow, by our tests."], "caution": "Some of these results are doubtful; see the notes after them.", "values": {"sites": {"Rb": {"Vzz_1e21_V_per_m2": 2.62, "asymmetry": 0.07, "isotope": "87Rb", "quadrupole_coupling_size_MHz": 8.45, "highest_NQR_line_MHz": 4.23}, "K1": {"Vzz_1e21_V_per_m2": 3.46, "asymmetry": 0.72, "isotope": "39K", "quadrupole_coupling_size_MHz": 5.04, "highest_NQR_line_MHz": 2.73}, "K2": {"Vzz_1e21_V_per_m2": -1.52, "asymmetry": 0.8, "isotope": "39K", "quadrupole_coupling_size_MHz": 2.22, "highest_NQR_line_MHz": 1.22}, "Na": {"Vzz_1e21_V_per_m2": -0.54, "asymmetry": 0.52, "Vzz_axis": "at 17° to its shortest bond (to F)", "isotope": "23Na", "quadrupole_coupling_size_MHz": 1.35, "highest_NQR_line_MHz": 0.704}, "F1": {"Vzz_1e21_V_per_m2": 1.6, "asymmetry": 0.34}, "F2": {"Vzz_1e21_V_per_m2": 1.58, "asymmetry": 0.18}}}, "structure": {"cell": {"a": 6.572, "b": 11.363, "c": 6.473, "beta": 109.8}, "sites": [["Rb", "4g", 0, 0.1673, 0], ["K", "2c", 0, 0, 0.5], ["K", "4h", 0, 0.3346, 0.5], ["Na", "2b", 0, 0.5, 0], ["F", "4i", 0.2836, 0, 0.2377], ["F", "8j", 0.2372, 0.3474, 0.2516]], "relaxed_in": "r²SCAN", "starting_structure": "a calculated one from the Alexandria database"}, "ground_state": {"method": "r²SCAN", "program": "dft", "energy_above_hull_meV_per_atom": 39, "magnetic_order": "none"}, "notes_on_the_results": {"notes": ["Where the asymmetry is near 1, Vzz's sign and axis say little."]}, "run_times": {"this_property": ["r²SCAN single point with electric field gradients (12 atoms, 192 k-points): 11 s on 4 vCPUs (AMD EPYC)."]}}